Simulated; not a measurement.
{"formula": "ScRuAuZn", "space_group": "Pmmm", "property": "electric field gradients and quadrupole couplings", "method": {"name": "r²SCAN", "program": "dft", "known_error": "These runs use's own PAW data, which differ from the ground state's."}, "notes": ["The gradients are for atoms at rest. Vzz is the tensor's principal value of largest size. A coupling is the size of eQVzz/h, for the isotope's tabulated quadrupole moment Q (Stone, IAEA, INDC(NDS)-0833, 2021).", "Spin–orbit coupling is left out, which can move the gradients at and beside Au. In our tests it moved some heavy elements' by next to nothing, and Bi's in Bi₂Se₃ by over half."], "caution": "Some of these results are doubtful; see the notes after them.", "values": {"sites": {"Sc": {"Vzz_1e21_V_per_m2": 2.16, "asymmetry": 0.14, "isotope": "45Sc", "quadrupole_coupling_size_MHz": 11.5, "highest_NQR_line_MHz": 2.46}, "Ru": {"Vzz_1e21_V_per_m2": -8.12, "asymmetry": 0.07, "isotope": "101Ru", "quadrupole_coupling_size_MHz": 90.3, "highest_NQR_line_MHz": 27.1}, "Au": {"Vzz_1e21_V_per_m2": 27.4, "asymmetry": 0.16, "Vzz_axis": "along a", "isotope": "197Au", "quadrupole_coupling_size_MHz": 362, "highest_NQR_line_MHz": 182}, "Zn": {"Vzz_1e21_V_per_m2": -2.98, "asymmetry": 0.88, "isotope": "67Zn", "quadrupole_coupling_size_MHz": 8.78, "highest_NQR_line_MHz": 2.37}}}, "structure": {"cell": {"a": 3.55, "b": 4.085, "c": 4.329}, "sites": [["Sc", "1a", 0, 0, 0], ["Ru", "1f", 0.5, 0.5, 0], ["Au", "1d", 0.5, 0, 0.5], ["Zn", "1g", 0, 0.5, 0.5]], "relaxed_in": "r²SCAN", "starting_structure": "a calculated one from the Alexandria database"}, "ground_state": {"method": "r²SCAN", "program": "dft", "energy_above_hull_meV_per_atom": 39, "magnetic_order": "none"}, "notes_on_the_results": {"notes": ["By Löwdin's projections in the DFT code, Au's d orbitals hold 9.61 electrons, and dxy + dx²−y² − (dxz + dyz)/2 − dz² is −0.02, with z along the axis of Vzz. These counts move charge from anions to cations, so they compare only between sites with like neighbours, and to about 0.03 electron. A positive imbalance makes Vzz more positive, but uneven p orbitals, which aren't counted, often outweigh it.", "The gradient at Au is less sure than the known error says. Those of linear gold(I) were 11 to 38% too small, and those of square-planar gold(III) up to 1.9 mm/s off, most of all where the measured one is near zero.", "At Sc, Ru and Zn, a coarser mesh of k-points may change the gradient by up to a quarter, or by 0.04 × 10²¹ V/m² where it is small.", "Where the asymmetry is near 1, Vzz's sign and axis say little."]}, "run_times": {"this_property": ["r²SCAN single point with electric field gradients (4 atoms, 15,884 k-points): 4.5 min on 4 vCPUs (Intel Xeon).", "r²SCAN single point with electric field gradients on a coarser k-mesh as a check (4 atoms, 6,188 k-points): 68 s on 4 vCPUs (Intel Xeon).", "r²SCAN single point (4 atoms, 3,328 k-points): 35 s on 4 vCPUs (AMD EPYC).", "Together these used 25 vCPU-minutes."]}}